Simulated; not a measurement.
{"step": "CH3CH2CH2* → CH3CHCH2* + H*", "face": "HfN(100)", "about": "Part of a network of reactions for the thermal atomic layer deposition of HfN on itself. The slab was cut from the crystal at rev-vdW-DF2's lattice (a = 4.529 Å), and is 6.9 Å thick, with its lowest 50% of atoms held and Hf and N outermost. In rev-vdW-DF2 it had the lowest surface energy of 6 endings with the film's own formula, of 6 low-index faces that aren't polar, each in its smallest cell. In rev-vdW-DF2's tests of this slab with Cl, CO and an adatom, a finer k-mesh than the energies' moved an energy of adsorption by up to 0.02 eV (1.1%), a wider cell (where the site was the same) by 0.01 eV (0.6%), and more held layers by 0.07 eV (3.0%), where the percentages are of those energies' mean size. Its low work function can bring the program's warning of density in the vacuum, but 7.5 Å more vacuum moved the energies of NH₃, NH₂ and Br by at most 0.001 eV (0.1% of their binding). Vibrations are taken on a rigid slab, so by the reduced mass the stretch of a bond to one of its N, other than H's, can be a quarter or more too low.", "method": "Plane-wave PAW DFT in our DFT code. rev-vdW-DF2 made the structures and vibrations, from starts that learned potentials proposed, and r²SCAN+rVV10, optB88-vdW and RPBE are single points on those structures. optB88-vdW is close kin to rev-vdW-DF2, so their agreement shows little, and RPBE has no dispersion, so it binds large fragments too weakly. A star marks what is adsorbed. Each fragment is alone in its cell on a clean face, where a film that grows is crowded and rough. Energies are electronic, with no zero-point energy unless they say so. The slab is Hf40N40, with its lowest 40 atoms held, in a cell of 1.03 nm² by 25 Å, with a dipole correction. Its k-mesh is 2×2 shifted for structures and 3×3 for energies, which are extrapolated from a Gaussian smearing of 0.2 eV. Each energy had a search for lower electronic states. rev-vdW-DF2's also tested for a magnet, and the other methods have spin only where it found one. Wavenumbers are with the slab held still, so by the reduced mass the stretch of a bond to one of its atoms is too low, by up to about half where that atom is much the lighter. Reactants and products are each at their lowest found, and apart, from runs that aren't among those timed here. Atoms count as bonded within 1.22 times the sum of their covalent radii plus 0.1 Å, and hollows of different stacking aren't told apart.", "search": "The learned potential PET-MAD began 18 scans and 40 guesses with the bonds half made, and refined the lowest, which it also tried at 24 other places. Another learned potential climbed from 32 copies of the lowest tops. DFT tried 1 of the lowest paths, and a lower one may exist. Moves between sites and conformers are taken to be faster than the step. One calculator jumped between all these structures, which is the likely cause of any warning on its trajectory's energy.", "known_errors": ["Against 15 barriers of small molecules on Ru, Rh, Ir and NiAl, derived from measurements (three are those of functionals that match molecular beams, one of them RPBE), the mean absolute error was 0.41 eV (46% of the mean size) in rev-vdW-DF2, 0.50 (55%) in r²SCAN+rVV10, 0.35 (39%) in optB88-vdW and 0.16 (18%) in RPBE. On average rev-vdW-DF2 put the 7 from the gas 0.56 eV (77%) too low, the 5 splittings on the surface 0.29 eV (31%) too low and the 3 recombinations 0.28 eV (22%) too high. In rev-vdW-DF2, 29 differences between them of over 0.2 eV (0.87 on average) were 58% off, and 86% had the right sign. So rev-vdW-DF2 missed our pass mark (0.2 eV and 25%, with differences under 50% off and 85% right in sign). RPBE met it. Trends between faces are barely tested. No measured case had a halogen, a precursor or a large ligand, or was on Mo or a silicide.", "A random 162 steps were searched again on PET-MAD alone, about three times as hard and from another seed. In rev-vdW-DF2 its top was over 0.1 eV lower (about 14% of a typical barrier) in 24, and that much higher in 11. Only 10 of the lower ones were converged saddles that lead to the products, and those were at most 0.5 eV lower.", "As a test of the program alone, VASP made r²SCAN+rVV10 single points on the same structures for 1099 steps of smaller fragments without spin. Its barriers differed from our DFT code's by a mean 0.004 eV (0.6% of their mean size), and by at most 0.03."], "outcome": "The top is a saddle that was converged on DFT's forces, with a negative curvature along its mode. DFT relaxations from its two sides gave the structures before and after it. Those could stop at 0.05 eV/Å, so either may be a shelf and no true minimum.", "top_above_the_reactants_eV": {"rev-vdW-DF2": 0.98, "r²SCAN+rVV10": 1.09, "optB88-vdW": 0.98, "RPBE": 1.07, "range": "0.11 eV, 11% of their mean size (0.11 eV without RPBE)"}, "reaction_energy_eV": {"rev-vdW-DF2": 0.34, "r²SCAN+rVV10": 0.06, "optB88-vdW": 0.21, "RPBE": 0.37, "range": "0.31 eV, 127% of their mean size (0.28 eV without RPBE)", "signs": "agree"}, "rates": {"about": "By transition-state theory, at kT/h over the highest in free energy of the top and the two sides, with no tunnelling, diffusion or count of equivalent paths. Where two fragments meet, a constant is per site, and is to be multiplied by both coverages. The adsorbate's atoms vibrate harmonically on a rigid slab, with imaginary modes and those under 50 cm⁻¹ raised to that, which understates the entropy of what is loosely bound.", "°C": [200, 300, 400], "forward": {"rev-vdW-DF2_zero_point_change_to_the_top_eV": -0.15, "rev-vdW-DF2_prefactor_over_the_top_at_300_°C_per_s": "6.5e+12", "log10_rate_constant_per_s": {"rev-vdW-DF2": [3.9, 5.5, 6.6], "r²SCAN+rVV10": [2.7, 4.5, 5.8], "optB88-vdW": [3.9, 5.5, 6.7], "RPBE": [2.9, 4.7, 6.0], "range": [1.2, 1.0, 0.9], "range_without_RPBE": [1.2, 1.0, 0.9]}}, "backward": {"rev-vdW-DF2_zero_point_change_to_the_top_eV": 0.06, "rev-vdW-DF2_prefactor_over_the_top_at_300_°C_per_s": "1.8e+13", "log10_rate_constant_per_s": {"rev-vdW-DF2": [5.8, 7.1, 8.1], "r²SCAN+rVV10": [1.6, 3.7, 5.1], "optB88-vdW": [4.4, 6.0, 7.1], "RPBE": [5.2, 6.6, 7.6], "range": [4.2, 3.4, 3.0], "range_without_RPBE": [4.2, 3.4, 3.0]}}}, "in_rev-vdW-DF2": {"apart": {"CH3CH2CH2*": "C to 1 Hf; H to 1 Hf", "CH3CHCH2*": "C to 1 Hf (×2)", "H*": "H to 1 Hf"}, "along_the_path": {"before": {"eV_against_the_top_on_the_structures_mesh": -0.94, "parting_C4–H5_Å": 1.13, "bonded": "C to 1 Hf"}, "top": {"eV_against_the_top_on_the_structures_mesh": 0.0, "parting_C4–H5_Å": 1.86, "bonded": "C to 1 Hf; H to 1 Hf"}, "after": {"eV_against_the_top_on_the_structures_mesh": -0.56, "parting_C4–H5_Å": 3.12, "bonded": "C to 1 Hf (×2); H to 1 Hf"}}, "at_the_top": {"bonds_to_the_slab_Å": {"C1–Hf(s)": [2.54], "H5–Hf(s)": [1.96]}, "own_bonds_Å": {"C1–C4": 1.39, "C4–C7": 1.5}, "bader_charge_e": -0.63, "bader_charges_e": {"C1": -0.28, "C4": 0.02, "C7": 0.04}, "work_function_eV": {"clean": 2.87, "with_it": 2.88}, "d_band_centre_of_the_bonded_atoms_when_clean_eV": 1.44, "largest_move_of_a_slab_atom_Å": 0.14, "wavenumbers_cm-1": "518i 76 86 118 149 202 266 369 420 606 657 719 899 924 929 1001 1145 1229 1334 1360 1412 1423 1433 1526 2913 2958 2983 3024 3067 3088", "structure_Å": "C1 0.00 0.00 2.51; H2 1.08 -0.15 2.60; H3 -0.61 -0.91 2.46; C4 -0.57 1.14 3.05; H5 -0.87 2.59 1.93; H6 0.09 1.89 3.49; C7 -2.00 1.15 3.51; H8 -2.38 2.16 3.67; H9 -2.08 0.58 4.46; H10 -2.65 0.64 2.78; Hf(s) 0.03 -0.10 -0.03; Hf(s) -0.98 2.94 0.00"}}, "run_times": ["a search for a fragment's poses with the learned potential PET-MAD (90 atoms): 357 s on 16 vCPUs (AMD EPYC).", "a search for a step's saddles with the learned potential PET-MAD (90 atoms): 1,684 s on 16 vCPUs (AMD EPYC).", "rev-vdW-DF2 search for a saddle and its ends in our DFT code, with the learned potential PET-MAD choosing the steps (90 atoms): 471 s on 16 vCPUs (Intel Xeon).", "rev-vdW-DF2 relaxation of a slab in our DFT code (80 atoms): 41 s on 16 vCPUs (AMD EPYC).", "rev-vdW-DF2 single point on a slab in our DFT code, with a search for lower electronic states, 3 runs (80 to 90 atoms): 50 to 641 s each on 16 vCPUs (AMD EPYC, Intel Xeon).", "r²SCAN+rVV10 single point on a slab in our DFT code, with a search for lower electronic states, 2 runs (80 to 90 atoms): 185 to 218 s each on 16 vCPUs (AMD EPYC).", "optB88-vdW single point on a slab in our DFT code, with a search for lower electronic states, 2 runs (80 to 90 atoms): 68 to 109 s each on 16 vCPUs (AMD EPYC).", "RPBE single point on a slab in our DFT code, with a search for lower electronic states, 2 runs (80 to 90 atoms): 60 to 143 s each on 16 vCPUs (AMD EPYC, Intel Xeon).", "searches for saddles and their ends with a learned potential, and not DFT (90 atoms): 24 s on one shared H100.", "rev-vdW-DF2 force constants of an adsorbate by finite differences in our DFT code, 2 runs (90 atoms): 574 to 620 s each on 16 vCPUs (AMD EPYC)."]}